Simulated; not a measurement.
{"material": "amorphous AlTaO₄ on Si₃Ge", "family": "amorphous insulators on silicon, germanium and other cubic channels", "design": {"channel": "Si3Ge", "host": "Al", "guest": "Ta", "share": 0.5, "nitrogen": 0}, "what": "one periodic stack of amorphous AlTaO₄ and Si₃Ge(001), with two interfaces", "formula": "Al20Ta20Ge24O96Si64", "method": "A stack is periodic, with two abrupt interfaces on Si₃Ge(001), and has no native oxide, interlayer, hydrogen or fixed charge. The insulator has just enough extra anions to take the electrons of the faces' cut bonds. The channel is an unstrained, ordered cell of eight atoms, and not a random alloy. The insulator was melted and quenched between the faces by the learned potential PET-MAD, with every mass set to 25 u, under restraints that keep the channel whole, its back bonds free of anions, the anions apart and the film unpolarised. Then r²SCAN relaxed it for up to about eight steps at one k-point, with the channel's inner planes held, and lined up the two sides by the potentials at their atoms. The insulator's edges are medians over 6 cells of the glass alone, which PET-MAD quenched and r²SCAN relaxed. They are from PBE0 with 1/ε∞ of exact exchange, in one snapshot of PET-MAD's zero-point and 300 K vibrations. The channel's edges are HSE06's at r²SCAN's lattice, with the valence edge raised as spin–orbit coupling raises r²SCAN's. The code is our DFT code, but for the channel's lattice and spin–orbit shift and the glass's ε∞, which are VASP's.", "check_against_measurements": {"summary": "This method failed its check, against internal photoemission from one group on 12 channels and photoemission from seven groups on silicon. Between channels, a change in the insulator's conduction edge over the channel's valence edge was 0.68 eV off (root mean square), where 0.5 was allowed and predicting no change gives 0.70. A change of insulator was 0.69 eV off for electrons, against 0.64, and 0.87 for holes, against 0.92. Without silica, both were about twice as far off as predicting no change. Against internal photoemission, the conduction edges of insulators other than silica lay 0.5 eV too low on silicon, on average, and 0.5 eV too high on germanium. Barriers for holes were 0.7 eV too high on average, and Al₂O₃'s and HfO₂'s on silicon 0.9 to 2.3 eV too high. Nine of the alloy channels weren't compared, SiGe among them. The channel's gap, which the barrier for electrons subtracts, is unchecked, as are the density, the permittivity and the bonds.", "properties": {}}, "caveats": ["The potential feels no long-range field, and it sets where the ions near the interface end up, and so the interface's dipole. Melting eight pairs again in r²SCAN moved their mean barriers by up to 0.7 eV, and the standard errors leave that out.", "A stack has a gap if r²SCAN gives it over 0.3 eV at its one k-point. The others are averaged in, and the mean is unsound if they are the majority.", "By our own rule, a cell is partly crystallised if its cations' strongest Bragg peak is over half a perfect crystal's. Glassy ones have 0.15 to 0.4 of it, and some lie between.", "The hybrid's gaps of these glasses can miss those of real films by about 2 eV either way. Silica's is 9.9 eV against a measured 8.9 (Afanas'ev and Stesmans, 2000)."], "against_photoemission": "This very pair wasn't compared. In the check's Al₂O₃ on Si, the insulator's conduction edge over the channel's valence edge is 1.37 eV below the median of 4 series of measurements (whose values span 0.6 eV), and the barrier for holes is 1.87 eV above the median of 6 series of measurements (whose values span 1.0 eV). In the check's Al₂Hf₂O₇ on Si, the insulator's conduction edge over the channel's valence edge is 0.76 eV below one group's measured value, and the barrier for holes is 1.77 eV above one group's measured value. In the check's AlLaO₃ on Si, the insulator's conduction edge over the channel's valence edge is within 0.1 eV of one group's measured value, and the barrier for holes is 0.36 eV above what follows from that group's gap of the insulator. In the check's Ta₂O₅ on Si, the barrier for holes is 0.53 eV above one group's measured value. This design may miss by another amount.", "this_stack": {"electron_barrier_ev": 1.062, "hole_barrier_ev": 4.384, "r2scan_gap_at_one_k_point_ev": 0.768}, "mean_of_all_stacks": {"electron_barrier_ev": 1.028, "hole_barrier_ev": 4.418, "percent_with_a_gap": 90.0}, "partly_crystallised": false, "strongest_bragg_peak_of_the_cations": 0.21, "mean_atom_of_the_channel_faces": {"bonds_to_insulator_anions": 1.938, "bonds_to_insulator_cations": 0.0, "bonds_along_the_face": 0.0, "share_with_under_four_bonds": 0.062}, "largest_force_left_ev_angstrom": 0.13, "quench_ps": 13.8, "structure_from_learned_potential": {"lattice_angstrom": [[10.99, 0.0, 0.0], [0.0, 10.99, 0.0], [0.0, 0.0, 32.064]], "sites_fractional": [["Si", 0.0011, 0.0039, 0.4323], ["Si", 0.2038, 0.2166, 0.4305], ["Si", 0.016, 0.5234, 0.4193], ["Si", 0.2355, 0.709, 0.4299], ["Si", 0.5213, 0.0373, 0.4286], ["Si", 0.7378, 0.2303, 0.4369], ["Si", 0.515, 0.5221, 0.4246], ["Si", 0.7188, 0.7243, 0.4232], ["Ge", 0.1198, 0.3668, 0.3844], ["Si", 0.3699, 0.1348, 0.3888], ["Ge", 0.123, 0.8645, 0.3914], ["Si", 0.375, 0.6241, 0.3824], ["Ge", 0.6284, 0.369, 0.3898], ["Si", 0.871, 0.1235, 0.3894], ["Ge", 0.6124, 0.8779, 0.3865], ["Si", 0.8716, 0.6323, 0.3815], ["Si", 0.9922, 0.244, 0.3429], ["Ge", 0.2497, 0.997, 0.3458], ["Si", 0.001, 0.7543, 0.3421], ["Ge", 0.2499, 0.4947, 0.3416], ["Si", 0.4982, 0.2516, 0.3444], ["Ge", 0.749, 0.9997, 0.3438], ["Si", 0.4954, 0.7515, 0.3415], ["Ge", 0.7491, 0.4953, 0.3426], ["Si", 0.1236, 0.1264, 0.2999], ["Si", 0.3764, 0.3736, 0.2999], ["Si", 0.1236, 0.6264, 0.2999], ["Si", 0.3764, 0.8736, 0.2999], ["Si", 0.6236, 0.1264, 0.2999], ["Si", 0.8764, 0.3736, 0.2999], ["Si", 0.6236, 0.6264, 0.2999], ["Si", 0.8764, 0.8736, 0.2999], ["Si", 0.9986, 0.0014, 0.258], ["Si", 0.2514, 0.2486, 0.258], ["Si", 0.9986, 0.5014, 0.258], ["Si", 0.2514, 0.7486, 0.258], ["Si", 0.4986, 0.0014, 0.258], ["Si", 0.7514, 0.2486, 0.258], ["Si", 0.4986, 0.5014, 0.258], ["Si", 0.7514, 0.7486, 0.258], ["Ge", 0.1236, 0.3736, 0.2152], ["Si", 0.3764, 0.1264, 0.2152], ["Ge", 0.1236, 0.8736, 0.2152], ["Si", 0.3764, 0.6264, 0.2152], ["Ge", 0.6236, 0.3736, 0.2152], ["Si", 0.8764, 0.1264, 0.2152], ["Ge", 0.6236, 0.8736, 0.2152], ["Si", 0.8764, 0.6264, 0.2152], ["Si", 0.9986, 0.2486, 0.1714], ["Ge", 0.2514, 0.0014, 0.1714], ["Si", 0.9986, 0.7486, 0.1714], ["Ge", 0.2514, 0.5014, 0.1714], ["Si", 0.4986, 0.2486, 0.1714], ["Ge", 0.7514, 0.0014, 0.1714], ["Si", 0.4986, 0.7486, 0.1714], ["Ge", 0.7514, 0.5014, 0.1714], ["Si", 0.1236, 0.1264, 0.1285], ["Si", 0.3764, 0.3736, 0.1285], ["Si", 0.1236, 0.6264, 0.1285], ["Si", 0.3764, 0.8736, 0.1285], ["Si", 0.6236, 0.1264, 0.1285], ["Si", 0.8764, 0.3736, 0.1285], ["Si", 0.6236, 0.6264, 0.1285], ["Si", 0.8764, 0.8736, 0.1285], ["Si", 0.997, 0.0061, 0.0889], ["Si", 0.2489, 0.2523, 0.0878], ["Si", 0.9943, 0.5067, 0.0861], ["Si", 0.2552, 0.7466, 0.0864], ["Si", 0.5014, 0.0027, 0.084], ["Si", 0.7465, 0.2537, 0.0849], ["Si", 0.4944, 0.505, 0.0847], ["Si", 0.7473, 0.7563, 0.0865], ["Ge", 0.1145, 0.3711, 0.0455], ["Si", 0.3794, 0.14, 0.0449], ["Ge", 0.1297, 0.8818, 0.0505], ["Si", 0.3756, 0.6338, 0.0383], ["Ge", 0.6189, 0.3804, 0.0407], ["Si", 0.8788, 0.13, 0.0451], ["Ge", 0.6224, 0.8718, 0.038], ["Si", 0.8821, 0.6464, 0.0447], ["Si", 0.0226, 0.2248, 0.001], ["Ge", 0.2382, 0.0207, 0.0053], ["Si", 0.0045, 0.7841, 0.0036], ["Ge", 0.2434, 0.4866, 0.9982], ["Si", 0.463, 0.2845, 0.998], ["Ge", 0.7877, 0.983, 0.9992], ["Si", 0.5179, 0.731, 0.9915], ["Ge", 0.74, 0.5345, 0.0034], ["O", 0.3101, 0.8738, 0.7151], ["O", 0.3162, 0.7142, 0.7945], ["O", 0.3993, 0.2713, 0.6133], ["Ta", 0.851, 0.3897, 0.8128], ["Ta", 0.1789, 0.3983, 0.7049], ["O", 0.3232, 0.0432, 0.8782], ["O", 0.2325, 0.2501, 0.8203], ["O", 0.2271, 0.4661, 0.7547], ["O", 0.1181, 0.253, 0.7324], ["O", 0.9123, 0.4112, 0.8833], ["O", 0.2238, 0.2629, 0.4776], ["Al", 0.6252, 0.6534, 0.7281], ["O", 0.9718, 0.6233, 0.6036], ["O", 0.1099, 0.1035, 0.4395], ["Ta", 0.4875, 0.9554, 0.5279], ["Ta", 0.9986, 0.1294, 0.7279], ["Ta", 0.8318, 0.0675, 0.8321], ["O", 0.297, 0.0579, 0.545], ["Ta", 0.1191, 0.6365, 0.6281], ["O", 0.0913, 0.9707, 0.6059], ["O", 0.6948, 0.3267, 0.9178], ["O", 0.1539, 0.8404, 0.5282], ["O", 0.1021, 0.7271, 0.9718], ["O", 0.5461, 0.0973, 0.5584], ["Ta", 0.7199, 0.515, 0.6536], ["O", 0.442, 0.4654, 0.4628], ["Al", 0.8709, 0.4119, 0.4987], ["O", 0.7658, 0.328, 0.7661], ["O", 0.8903, 0.2266, 0.8376], ["O", 0.4009, 0.2969, 0.5279], ["Ta", 0.4958, 0.402, 0.8339], ["O", 0.2524, 0.536, 0.5238], ["O", 0.302, 0.7292, 0.4736], ["O", 0.1079, 0.7747, 0.6606], ["Ta", 0.8177, 0.8809, 0.5116], ["Ta", 0.6468, 0.8449, 0.7901], ["O", 0.5085, 0.3569, 0.7781], ["Ta", 0.4039, 0.9306, 0.9135], ["O", 0.1938, 0.4816, 0.6035], ["O", 0.4891, 0.8861, 0.7805], ["O", 0.6683, 0.4164, 0.84], ["Al", 0.3971, 0.4589, 0.5137], ["O", 0.9204, 0.895, 0.9864], ["O", 0.1751, 0.2545, 0.9007], ["Ta", 0.8279, 0.7718, 0.8893], ["O", 0.7001, 0.1142, 0.8675], ["O", 0.8031, 0.027, 0.5496], ["Ta", 0.735, 0.8641, 0.6798], ["O", 0.7243, 0.7974, 0.7376], ["O", 0.4563, 0.7892, 0.9514], ["O", 0.7932, 0.2784, 0.4818], ["O", 0.3353, 0.4868, 0.8279], ["O", 0.8295, 0.4993, 0.9607], ["O", 0.7584, 0.8286, 0.9338], ["O", 0.4649, 0.0497, 0.6799], ["Al", 0.0356, 0.9133, 0.6539], ["O", 0.6163, 0.625, 0.982], ["O", 0.1803, 0.2921, 0.5627], ["O", 0.1066, 0.2965, 0.6495], ["Al", 0.944, 0.2872, 0.646], ["Al", 0.6481, 0.4776, 0.5574], ["O", 0.1267, 0.4655, 0.8619], ["Ta", 0.6507, 0.1638, 0.9221], ["O", 0.884, 0.234, 0.5979], ["Al", 0.2652, 0.2078, 0.5257], ["O", 0.9438, 0.4581, 0.4556], ["O", 0.6438, 0.4968, 0.7138], ["O", 0.5705, 0.266, 0.6972], ["Al", 0.6092, 0.116, 0.6809], ["O", 0.9378, 0.9631, 0.4774], ["Al", 0.4925, 0.2487, 0.5682], ["O", 0.7458, 0.6048, 0.8873], ["O", 0.5931, 0.8636, 0.6482], ["O", 0.646, 0.3089, 0.5653], ["O", 0.8722, 0.7502, 0.5413], ["O", 0.386, 0.8284, 0.545], ["O", 0.2931, 0.9661, 0.9577], ["O", 0.8767, 0.8893, 0.6508], ["Al", 0.2345, 0.3272, 0.6156], ["O", 0.5432, 0.0147, 0.9193], ["O", 0.3583, 0.379, 0.9817], ["O", 0.7633, 0.0889, 0.9566], ["Al", 0.472, 0.3378, 0.6589], ["Ta", 0.3624, 0.6711, 0.8487], ["Al", 0.295, 0.1946, 0.8689], ["Ta", 0.221, 0.9149, 0.5742], ["O", 0.0623, 0.0031, 0.698], ["O", 0.7232, 0.6747, 0.6758], ["O", 0.9808, 0.7017, 0.8995], ["O", 0.1072, 0.5312, 0.6797], ["O", 0.6201, 0.6219, 0.4386], ["O", 0.5169, 0.579, 0.8547], ["O", 0.714, 0.9991, 0.7943], ["Ta", 0.4234, 0.8889, 0.6718], ["O", 0.3335, 0.8997, 0.6237], ["O", 0.1238, 0.1253, 0.9883], ["O", 0.4538, 0.991, 0.4724], ["O", 0.5745, 0.4395, 0.637], ["O", 0.8961, 0.1968, 0.6885], ["O", 0.4313, 0.8162, 0.8671], ["Al", 0.1396, 0.4499, 0.5511], ["O", 0.502, 0.5141, 0.5483], ["O", 0.637, 0.8831, 0.5224], ["O", 0.241, 0.6749, 0.8889], ["O", 0.1219, 0.6135, 0.4376], ["Al", 0.3863, 0.79, 0.7535], ["Al", 0.1164, 0.6593, 0.9231], ["Ta", 0.1782, 0.4047, 0.8109], ["O", 0.8562, 0.4191, 0.6575], ["O", 0.1471, 0.5026, 0.9453], ["Al", 0.8743, 0.593, 0.5599], ["O", 0.5175, 0.2122, 0.9591], ["O", 0.7097, 0.0162, 0.7044], ["O", 0.8862, 0.9321, 0.8617], ["Al", 0.6271, 0.3575, 0.7414], ["O", 0.775, 0.7906, 0.464], ["O", 0.6087, 0.6545, 0.7833], ["Al", 0.68, 0.6015, 0.8349], ["Ta", 0.7432, 0.1597, 0.58], ["O", 0.8235, 0.5569, 0.8103], ["O", 0.7677, 0.5114, 0.5226], ["O", 0.4391, 0.2761, 0.8672], ["Al", 0.7801, 0.4618, 0.9112], ["O", 0.9347, 0.0713, 0.777], ["O", 0.9828, 0.4675, 0.5395], ["O", 0.6329, 0.1241, 0.447], ["O", 0.4877, 0.7335, 0.7121], ["O", 0.3243, 0.3784, 0.6754], ["Al", 0.2611, 0.7104, 0.5265], ["O", 0.9883, 0.2956, 0.9581], ["O", 0.7008, 0.7772, 0.8412], ["Ta", 0.0646, 0.3757, 0.9115], ["O", 0.0122, 0.398, 0.7915], ["O", 0.7399, 0.5598, 0.5954], ["O", 0.2172, 0.7158, 0.5857], ["O", 0.6718, 0.1288, 0.6301]]}, "structure_after_r2scan": {"lattice_angstrom": [[10.99, 0.0, 0.0], [0.0, 10.99, 0.0], [0.0, 0.0, 32.064]], "sites_fractional": [["Si", 0.005, 0.0029, 0.4318], ["Si", 0.208, 0.214, 0.4297], ["Si", 0.0158, 0.5224, 0.4192], ["Si", 0.2361, 0.7049, 0.4295], ["Si", 0.5238, 0.0343, 0.4274], ["Si", 0.7411, 0.2255, 0.4351], ["Si", 0.5196, 0.5188, 0.4248], ["Si", 0.7232, 0.7197, 0.4224], ["Ge", 0.12, 0.3652, 0.385], ["Si", 0.3718, 0.1322, 0.3884], ["Ge", 0.1244, 0.862, 0.3919], ["Si", 0.3773, 0.6205, 0.3832], ["Ge", 0.6306, 0.3665, 0.3898], ["Si", 0.874, 0.1202, 0.389], ["Ge", 0.6152, 0.8744, 0.3868], ["Si", 0.8742, 0.6301, 0.3805], ["Si", 0.9931, 0.2434, 0.3426], ["Ge", 0.2492, 0.9962, 0.3453], ["Si", 0.0017, 0.7541, 0.3417], ["Ge", 0.25, 0.4942, 0.3417], ["Si", 0.4988, 0.2511, 0.3439], ["Ge", 0.7495, 0.9992, 0.3433], ["Si", 0.4949, 0.7498, 0.3416], ["Ge", 0.7489, 0.4948, 0.342], ["Si", 0.1236, 0.1264, 0.2999], ["Si", 0.3764, 0.3736, 0.2999], ["Si", 0.1236, 0.6264, 0.2999], ["Si", 0.3764, 0.8736, 0.2999], ["Si", 0.6236, 0.1264, 0.2999], ["Si", 0.8764, 0.3736, 0.2999], ["Si", 0.6236, 0.6264, 0.2999], ["Si", 0.8764, 0.8736, 0.2999], ["Si", 0.9986, 0.0014, 0.258], ["Si", 0.2514, 0.2486, 0.258], ["Si", 0.9986, 0.5014, 0.258], ["Si", 0.2514, 0.7486, 0.258], ["Si", 0.4986, 0.0014, 0.258], ["Si", 0.7514, 0.2486, 0.258], ["Si", 0.4986, 0.5014, 0.258], ["Si", 0.7514, 0.7486, 0.258], ["Ge", 0.1236, 0.3736, 0.2152], ["Si", 0.3764, 0.1264, 0.2152], ["Ge", 0.1236, 0.8736, 0.2152], ["Si", 0.3764, 0.6264, 0.2152], ["Ge", 0.6236, 0.3736, 0.2152], ["Si", 0.8764, 0.1264, 0.2152], ["Ge", 0.6236, 0.8736, 0.2152], ["Si", 0.8764, 0.6264, 0.2152], ["Si", 0.9986, 0.2486, 0.1714], ["Ge", 0.2514, 0.0014, 0.1714], ["Si", 0.9986, 0.7486, 0.1714], ["Ge", 0.2514, 0.5014, 0.1714], ["Si", 0.4986, 0.2486, 0.1714], ["Ge", 0.7514, 0.0014, 0.1714], ["Si", 0.4986, 0.7486, 0.1714], ["Ge", 0.7514, 0.5014, 0.1714], ["Si", 0.1236, 0.1264, 0.1285], ["Si", 0.3764, 0.3736, 0.1285], ["Si", 0.1236, 0.6264, 0.1285], ["Si", 0.3764, 0.8736, 0.1285], ["Si", 0.6236, 0.1264, 0.1285], ["Si", 0.8764, 0.3736, 0.1285], ["Si", 0.6236, 0.6264, 0.1285], ["Si", 0.8764, 0.8736, 0.1285], ["Si", 0.001, 0.0016, 0.0886], ["Si", 0.2474, 0.252, 0.0877], ["Si", 0.9949, 0.5055, 0.0857], ["Si", 0.2552, 0.7468, 0.0875], ["Si", 0.5029, 0.9995, 0.0847], ["Si", 0.7502, 0.2499, 0.0856], ["Si", 0.5017, 0.4984, 0.0856], ["Si", 0.7486, 0.7543, 0.0861], ["Ge", 0.1084, 0.3675, 0.0428], ["Si", 0.3776, 0.1338, 0.0468], ["Ge", 0.13, 0.8754, 0.0484], ["Si", 0.3875, 0.6388, 0.0426], ["Ge", 0.6261, 0.3732, 0.0407], ["Si", 0.8813, 0.1262, 0.0454], ["Ge", 0.6244, 0.8717, 0.0375], ["Si", 0.8815, 0.6425, 0.0437], ["Si", 0.0183, 0.2148, 0.9984], ["Ge", 0.2391, 0.0188, 0.0061], ["Si", 0.0018, 0.7775, 0.002], ["Ge", 0.2759, 0.4756, 0.0136], ["Si", 0.4716, 0.2699, 0.0015], ["Ge", 0.7899, 0.98, 0.0001], ["Si", 0.5229, 0.7288, 0.9921], ["Ge", 0.7401, 0.53, 0.0034], ["O", 0.3176, 0.8531, 0.7131], ["O", 0.3104, 0.6966, 0.7925], ["O", 0.4038, 0.2566, 0.6142], ["Ta", 0.8541, 0.3746, 0.8151], ["Ta", 0.1882, 0.3797, 0.7044], ["O", 0.3103, 0.0287, 0.878], ["O", 0.2224, 0.2262, 0.8193], ["O", 0.2224, 0.4532, 0.7543], ["O", 0.1346, 0.2315, 0.7323], ["O", 0.8825, 0.3967, 0.8803], ["O", 0.2335, 0.2595, 0.477], ["Al", 0.6318, 0.6339, 0.729], ["O", 0.9829, 0.609, 0.6026], ["O", 0.1123, 0.1031, 0.4409], ["Ta", 0.4938, 0.9457, 0.5263], ["Ta", 0.0085, 0.1123, 0.7292], ["Ta", 0.8331, 0.0599, 0.8329], ["O", 0.303, 0.0465, 0.545], ["Ta", 0.13, 0.6191, 0.6274], ["O", 0.1063, 0.9556, 0.6087], ["O", 0.673, 0.3195, 0.92], ["O", 0.1569, 0.8263, 0.5304], ["O", 0.0926, 0.7161, 0.969], ["O", 0.5526, 0.0844, 0.5586], ["Ta", 0.7297, 0.493, 0.6561], ["O", 0.4527, 0.462, 0.4646], ["Al", 0.8738, 0.4037, 0.498], ["O", 0.7548, 0.2985, 0.7735], ["O", 0.9163, 0.2078, 0.8398], ["O", 0.4076, 0.2844, 0.5285], ["Ta", 0.4812, 0.3879, 0.8336], ["O", 0.2599, 0.524, 0.5237], ["O", 0.3027, 0.7235, 0.4736], ["O", 0.1196, 0.7548, 0.6611], ["Ta", 0.826, 0.8686, 0.5111], ["Ta", 0.6469, 0.8335, 0.7896], ["O", 0.4975, 0.3442, 0.7776], ["Ta", 0.3973, 0.9206, 0.913], ["O", 0.2021, 0.4638, 0.602], ["O", 0.4883, 0.8699, 0.7793], ["O", 0.6516, 0.4101, 0.8406], ["Al", 0.4057, 0.4473, 0.5147], ["O", 0.9194, 0.8909, 0.9851], ["O", 0.173, 0.2492, 0.9013], ["Ta", 0.8116, 0.7616, 0.8901], ["O", 0.7045, 0.1183, 0.8665], ["O", 0.808, 0.0116, 0.5512], ["Ta", 0.7469, 0.8432, 0.6808], ["O", 0.7297, 0.7792, 0.7388], ["O", 0.4594, 0.7856, 0.9519], ["O", 0.7976, 0.2715, 0.4802], ["O", 0.3162, 0.4651, 0.8289], ["O", 0.8213, 0.4884, 0.9594], ["O", 0.7466, 0.8161, 0.9358], ["O", 0.4768, 0.0287, 0.682], ["Al", 0.0482, 0.8942, 0.6558], ["O", 0.6144, 0.6175, 0.9822], ["O", 0.1845, 0.2763, 0.561], ["O", 0.1169, 0.2773, 0.6488], ["Al", 0.9537, 0.2689, 0.6467], ["Al", 0.6551, 0.4624, 0.56], ["O", 0.0934, 0.437, 0.8543], ["Ta", 0.6428, 0.1528, 0.9222], ["O", 0.8903, 0.2179, 0.5992], ["Al", 0.2724, 0.1953, 0.5239], ["O", 0.9394, 0.463, 0.4557], ["O", 0.6525, 0.4751, 0.7163], ["O", 0.5776, 0.2454, 0.6995], ["Al", 0.6205, 0.0968, 0.6829], ["O", 0.9421, 0.9578, 0.4769], ["Al", 0.4987, 0.2352, 0.5687], ["O", 0.7288, 0.5952, 0.8876], ["O", 0.606, 0.8445, 0.6489], ["O", 0.6531, 0.2939, 0.5665], ["O", 0.8748, 0.7366, 0.5418], ["O", 0.3929, 0.8183, 0.5438], ["O", 0.2974, 0.9626, 0.959], ["O", 0.8898, 0.8667, 0.6523], ["Al", 0.239, 0.3088, 0.6132], ["O", 0.5382, 0.0072, 0.9124], ["O", 0.3746, 0.3756, 0.9865], ["O", 0.7568, 0.0788, 0.9559], ["Al", 0.4802, 0.3172, 0.6606], ["Ta", 0.344, 0.6532, 0.8478], ["Al", 0.2842, 0.1812, 0.8693], ["Ta", 0.2315, 0.9019, 0.5745], ["O", 0.0697, 0.9827, 0.7004], ["O", 0.7324, 0.6533, 0.678], ["O", 0.9635, 0.6923, 0.8974], ["O", 0.1188, 0.5125, 0.6777], ["O", 0.6245, 0.6192, 0.4388], ["O", 0.4989, 0.5661, 0.8534], ["O", 0.7118, 0.9875, 0.7955], ["Ta", 0.4348, 0.8694, 0.6717], ["O", 0.348, 0.8834, 0.6228], ["O", 0.1253, 0.1209, 0.9873], ["O", 0.4574, 0.9875, 0.4718], ["O", 0.586, 0.4157, 0.6388], ["O", 0.9074, 0.1796, 0.6894], ["O", 0.409, 0.7981, 0.8683], ["Al", 0.1457, 0.4351, 0.5494], ["O", 0.5079, 0.4965, 0.5517], ["O", 0.6437, 0.876, 0.5192], ["O", 0.2181, 0.6497, 0.886], ["O", 0.1222, 0.6108, 0.4382], ["Al", 0.3891, 0.7692, 0.7527], ["Al", 0.0944, 0.6396, 0.9215], ["Ta", 0.165, 0.3782, 0.8073], ["O", 0.8685, 0.4013, 0.6595], ["O", 0.1009, 0.484, 0.9371], ["Al", 0.8801, 0.5795, 0.5602], ["O", 0.5129, 0.1886, 0.9624], ["O", 0.722, 0.9959, 0.705], ["O", 0.8755, 0.9219, 0.8625], ["Al", 0.6252, 0.3372, 0.7449], ["O", 0.786, 0.7784, 0.4638], ["O", 0.6065, 0.6391, 0.7832], ["Al", 0.6692, 0.5845, 0.8346], ["Ta", 0.749, 0.1445, 0.5811], ["O", 0.8181, 0.5383, 0.8105], ["O", 0.7718, 0.4982, 0.5246], ["O", 0.4298, 0.2594, 0.867], ["Al", 0.7597, 0.4518, 0.9114], ["O", 0.9349, 0.0576, 0.7769], ["O", 0.9888, 0.4539, 0.5387], ["O", 0.6342, 0.1217, 0.4458], ["O", 0.494, 0.7128, 0.7116], ["O", 0.3392, 0.366, 0.6792], ["Al", 0.2663, 0.6975, 0.5261], ["O", 0.9683, 0.2685, 0.9545], ["O", 0.69, 0.7641, 0.8411], ["Ta", 0.0418, 0.3538, 0.908], ["O", 0.9993, 0.3741, 0.7829], ["O", 0.7498, 0.5412, 0.598], ["O", 0.2302, 0.7004, 0.5858], ["O", 0.6781, 0.1144, 0.6315]]}, "definitions": "The barrier for holes is the channel's valence edge less the insulator's, and that for electrons is the insulator's conduction edge less the channel's. By our own rule, the glass's valence edge passes over one filled level for every 20 anions, which in oxides usually puts it 0.2 to 0.7 eV under the highest, and with nitrogen can put it further. Its conduction edge passes over up to as many empty levels that are spread over fewer than ten atoms.", "run_times": ["r²SCAN and HSE06 on the channel's crystal in our DFT code (8 atoms): 120 s on 16 vCPUs (Intel Xeon).", "melt, quench and vibrations of the glass with PET-MAD, 6 runs (108 atoms): 1,697 to 1,790 s each on 4 vCPUs (AMD EPYC).", "r²SCAN relaxation of the glass in our DFT code, 6 runs (108 atoms): 125 to 575 s each on 16 vCPUs (AMD EPYC).", "levels of the glass in our DFT code, once with HSE06 and twice with dielectric-dependent PBE0, 6 runs (108 atoms): 189 to 618 s each on 16 vCPUs (AMD EPYC, Intel Xeon).", "melt and quench of the insulator on the channel with PET-MAD, 10 runs (224 atoms): 585 to 1,493 s each on 16 vCPUs (AMD EPYC, Intel Xeon).", "r²SCAN relaxation of the stack in our DFT code, 10 runs (224 atoms): 137 to 321 s each on 16 vCPUs (AMD EPYC, Intel Xeon)."]}